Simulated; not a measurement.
{"formula": "WRh2Pt", "space_group": "Ama2", "property": "Bader charges", "method": {"name": "r²SCAN, with Bader's analysis of the density", "program": "our DFT code", "known_error": "In our tests on over 100 crystals, our DFT code's and VASP's mean charges of an element differed by 0.01 e in the median, and by about 0.3 e at most, in perchlorates, where our DFT code's match a calculation with all the electrons."}, "notes": ["A Bader charge is not an oxidation state: in a salt it's usually smaller, and in an alloy it also counts how the atoms share the space.", "Our own script averages the atoms' charges, and gives any maximum of the density on a bond between two like atoms of a non-metal or metalloid to those atoms.", "Electrons between the atoms, as in an electride, count as an atom's unless the density has a maximum there.", "The values leave out spin–orbit coupling."], "structure": {"cell": {"a": 4.402, "b": 9.564, "c": 5.489}, "sites": [["W", "4b", 0.25, 0.1685, 0], ["Rh", "4b", 0.25, 0.1686, 0.4913], ["Rh", "4b", 0.25, 0.4182, 0.7455], ["Pt", "4b", 0.25, 0.4143, 0.2494]], "relaxed_in": "r²SCAN", "starting_structure": "a calculated one from the Open Quantum Materials Database"}, "values": {"mean_charges_e": {"W": 1.22, "Rh": -0.29, "Pt": -0.65}, "mean_basin_volumes_Å3": {"W": 12.9, "Rh": 14.3, "Pt": 16.3}}, "ground_state": {"method": "r²SCAN", "program": "our DFT code", "energy_above_hull_meV_per_atom": 20, "magnetic_order": "none"}, "run_times": {"this_property": ["Our DFT code, r²SCAN single point with Bader charges (8 atoms, 768 k-points): 44 s on 4 vCPUs (AMD EPYC)."]}}